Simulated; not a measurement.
{"formula": "Ca3AlN3", "space_group": "P2_1/c", "property": "point defect", "of": {"defect": "Li on Ca's site", "site": ["Ca", "4e", 0.3529, 0.7175, 0.8047]}, "method": {"name": "r²SCAN supercell at one k-point, searched from several starting structures in PBEsol, corrected for its size, and set against HSE06's band edges", "program": "VASP 6.6.1, with our DFT code for the band edges and the permittivity, and pydefect 0.10.1 for the correction", "known_error": "Twenty-four acceptors' levels were 0.26 eV from measured ones on average, and mostly too deep, and localised holes were up to 0.8 eV too deep; formation energies were 0.5 eV off for Schottky and Frenkel pairs, nearly all in halides, and a like calculation of neutral oxygen vacancies was 0.8 eV off."}, "notes": ["The remaining notes are on the crystal's structure and ground state.", "The gap in r²SCAN is typically 20 to 30% too narrow, by our tests."], "caution": "Some of these results are doubtful; see the notes after them.", "structure": {"cell": {"a": 6.854, "b": 6.099, "c": 9.761, "beta": 93.83}, "sites": [["Ca", "4e", 0.076, 0.1419, 0.1495], ["Ca", "4e", 0.3529, 0.7175, 0.8047], ["Ca", "4e", 0.3729, 0.2069, 0.9238], ["Al", "4e", 0.1601, 0.5904, 0.0601], ["N", "4e", 0.1033, 0.0389, 0.3823], ["N", "4e", 0.2585, 0.6242, 0.5288], ["N", "4e", 0.3397, 0.0685, 0.6762]], "relaxed_in": "r²SCAN", "starting_structure": "a calculated one from the Materials Project"}, "values": {"host_band_gap_eV": 3.64, "stable_charges": [0, -1], "further_charges_may_be_stable": true, "transition_levels": [{"charges": "0/-1", "above_valence_band_eV": 0.64, "below_conduction_band_eV": 3.0, "kind": "hole localised at the defect"}], "formation_energy_with_fermi_level_at_valence_band_top_eV": {"+1": 1.71, "0": 1.57, "-1": 2.21}, "formation_energy_with_fermi_level_in_mid_gap_eV": 0.39, "growth_for_these_energies": {"favours_the_defect": "most", "chemical_potentials_from_elements_at_0_K_eV": {"Li": -0.49, "Ca": -0.9}, "in_equilibrium_with": ["N₂ gas at 1000 K and 1 bar", "solid Ca₃N₂ from the Materials Project", "solid LiCaAlN₂ from the Materials Project"]}, "unpaired_electrons": {"0": 1, "-1": 0}, "capture_of_a_carrier": {"charge_before": 0, "captures": "electron", "zero_phonon_line_eV": 3.01, "relaxation_energy_eV": 0.65, "mean_phonon_energy_meV": 55, "huang_rhys_factor": 11.8, "classical_barrier_to_nonradiative_capture_eV": 2.15, "emission_peak_if_radiative_eV": 2.36, "emission_width_at_300_K_eV": 0.5}}, "ground_state": {"method": "r²SCAN", "program": "our DFT code", "energy_above_hull_meV_per_atom": 0, "magnetic_order": "none"}, "notes_on_the_results": {"notes": ["Charges from +3 to −1 were calculated, in a supercell of 112 atoms whose images lie 12.2 Å apart. There, at one mean-value k-point, away from Γ, VASP relaxed 18 defect structures with PBEsol, and then, with r²SCAN, the best at each charge that the defect held. A relaxation stops, often at its first step in the second functional, once it is predicted to gain under 4 meV more in the first or 8 meV in the second, and that gain is counted. One that runs out of steps may have up to 50 meV left. The size correction (after Kumagai and Oba) uses a static permittivity of 15 to 22 by axis. Of three sites it is on the one that is lowest at a charge of −1, by 0.22 and 0.53 eV in PBEsol. Its other charges were started only there, and on another site its levels may differ.", "Aligned by the mean electrostatic potential, HSE06's valence-band top lies 0.52 eV below r²SCAN's, and its conduction-band bottom 0.01 eV above r²SCAN's, whose gap is 3.10 eV with the supercell's settings. Unless it is said below, a deep level stays put while those edges move, so its depth changes by that edge's shift.", "At the level (0/−1) the hole is localised on a pair of N that were 3.10 Å apart. Its energy is taken from the orbital that it empties, in the distorted cell with that orbital filled, since r²SCAN would spread it out, and moves with the valence-band top from r²SCAN to HSE06. It isn't known whether the defect can turn positive, since no starting structure put a second hole into the first one's distortion.", "At a charge of −1, it has 3 N at 2.09 to 2.35 Å, where Ca had 5 N at 2.29 to 2.79 Å (of which 2 N are now 2.95 to 3.18 Å away), and lies 0.4 Å off the site. At a charge of 0 the defect has the localised hole. It is shared by two N, which close from 3.10 to 2.88 Å and hold 48% and 27% of its orbital.", "At a charge of +1 it or the atoms near it can rearrange, but the best such structure that was found misses being stable by 0.13 eV where it comes nearest: it has 3 N at 2.05 to 2.30 Å, where Ca had 5 N at 2.29 to 2.79 Å (of which 2 N are now 3.08 to 3.31 Å away), and lies 0.6 Å off the site, and one N atom has moved 1.0 Å off its site.", "At a charge of 0 the defect can capture an electron from the conduction-band bottom, which frees 3.01 eV. The atoms then move, by 2.2 amu^½ Å in mass-weighted distance, and give 0.65 eV to phonons, so the emission peaks at 2.36 eV. Of that relaxation, 0.20 eV is the correction for the cell's size, mostly for the ions' polarisation beyond it. The motion and its forces are only those within the cell. By the forces that set off that motion, the phonons' mean energy is 55 meV, and so the Huang–Rhys factor is 12. That makes the band 0.44 eV wide at half its height in the cold, and 0.50 eV at 300 K. The two states' parabolas cross 2.2 eV up, which is the classical barrier to capture without light. Any error in HSE06's gap passes into these energies. Stiff modes rule the phonons' mean energy, so the Huang–Rhys factor is a lower bound. In our tests in GaN, this method's emission peaks were 0.15 to 0.9 eV too low.", "By this method a hole also traps itself in the perfect crystal, by 0.31 eV, so no more than the rest of its depth binds it to the defect.", "N₂ is taken as no richer than at 1000 K and 1 bar, and all else is at 0 K. With the Fermi level less than 1.43 eV below the conduction-band bottom its energy is below zero, so it would form until it had pushed the Fermi level back.", "Only the nearest neighbours are listed, so longer bonds may be left out. HSE06 often makes so wide a gap too narrow, by a few tenths of an eV or, in the widest, by over 2 eV, so levels may lie further from one edge or both than is given, and one just inside the true gap may be missed. The edges' error also passes into the formation energies of charged states, and of those with a shallow or localised carrier."]}, "run_times": {"this_property": ["Our DFT code, r²SCAN single point (28 atoms, 24 k-points): 16 s on 4 vCPUs (AMD EPYC).", "Our DFT code, HSE06 single point with band energies (28 atoms, 18 k-points, bands at 6 k-points): 2.1 min on 16 vCPUs (AMD EPYC).", "Our DFT code, r²SCAN single point with band energies (28 atoms, 48 k-points, bands at 4 k-points): 11 s on 16 vCPUs (AMD EPYC).", "Our DFT code, r²SCAN DFPT Γ-point phonons, permittivity and Born charges with their ground state (28 atoms, 24 k-points, further k-points of its own for the field's response): 81 s on 16 vCPUs (AMD EPYC).", "pydefect, finite-size charge corrections, 28 runs: 2 to 6 s each on 4 vCPUs, summing to 84 s.", "Its runs, timed or not, include those on the perfect crystal, and any on an element, but not those behind its hull of competing phases."]}}